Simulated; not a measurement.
{"material": "RuAl", "structure_type": "CsCl type", "space_group": "Pm-3m (221)", "method": "Plane-wave PAW DFT, on a perfect, fully ordered crystal. r²SCAN, PBEsol and RPBE each relaxed it at 0 K within its space group, and searched its primitive cell for a lower electronic or magnetic state. Each keeps its own lattice. The main method is r²SCAN, whose lattice and moments any further method takes, with no such search. Spin–orbit coupling is left out unless it's named. The linearised Boltzmann equation was solved with harmonic phonons and their couplings from density-functional perturbation theory. It leaves out thermal expansion, anharmonicity, defects, and scattering by other electrons or by spins. A mean resistivity is that of the mean conductivity. A mean free path is the Fermi surface's ρλ over the resistivity, unless it's weighted by the current.", "lab_check": "This method missed its lab check. At room temperature the main method differed from the measured phonon-limited resistivities of 10 compounds by a factor of 1.6 on average (7 too low). Studies of one compound can differ by 70%. It differed from 16 less certain values, most of which include defects' resistance, by a factor of 1.9 on average (15 too low).", "conventional_cell_by_method": {"r²SCAN": {"a_A": 2.983}, "PBEsol": {"a_A": 2.9761}, "RPBE": {"a_A": 3.0215}}, "primitive_cell_in_r²SCAN": {"vectors_A": [[2.983, 0.0, 0.0], [0.0, 2.983, 0.0], [0.0, 0.0, 2.983]], "fractional_sites": [["Ru", 0.0, 0.0, 0.0], ["Al", 0.5, 0.5, 0.5]]}, "by_method": {"r²SCAN": {"resistivity_uohm_cm": {"295 K": 6.68, "373 K": 8.65, "673 K": 16.1}, "at_295_K": {"mean_free_path_nm": 8.34, "current_weighted_mean_free_path_nm": 9.03}, "on_the_0_K_Fermi_surface": {"electron_phonon_coupling": 0.382, "transport_coupling": 0.406, "log_mean_phonon_meV": 19.4, "squared_plasma_energy_eV2": 64.3}}, "PBEsol": {"resistivity_uohm_cm": {"295 K": 6.45, "373 K": 8.38, "673 K": 15.5}, "at_295_K": {"mean_free_path_nm": 8.57, "current_weighted_mean_free_path_nm": 9.15}, "on_the_0_K_Fermi_surface": {"electron_phonon_coupling": 0.36, "transport_coupling": 0.382, "log_mean_phonon_meV": 19.0, "squared_plasma_energy_eV2": 62.2}}, "RPBE": {"resistivity_uohm_cm": {"295 K": 7.25, "373 K": 9.37, "673 K": 17.3}, "at_295_K": {"mean_free_path_nm": 7.88, "current_weighted_mean_free_path_nm": 8.46}, "on_the_0_K_Fermi_surface": {"electron_phonon_coupling": 0.366, "transport_coupling": 0.394, "log_mean_phonon_meV": 18.1, "squared_plasma_energy_eV2": 57.3}}, "r²SCAN with spin–orbit coupling": {"resistivity_uohm_cm": {"295 K": 6.94, "373 K": 8.99, "673 K": 16.7}, "at_295_K": {"mean_free_path_nm": 8.23, "current_weighted_mean_free_path_nm": 8.92}, "on_the_0_K_Fermi_surface": {"electron_phonon_coupling": 0.383, "transport_coupling": 0.407, "log_mean_phonon_meV": 19.5, "squared_plasma_energy_eV2": 61.9}}}, "mean_resistivity_at_295_K": {"range_across_methods_as_percent_of_their_mean": 12.0, "over_copper's_in_the_same_functional": {"r²SCAN": 4.03, "PBEsol": 3.98, "RPBE": 3.88, "r²SCAN with spin–orbit coupling": 4.18}}, "convergence_in_r²SCAN_at_295_K": {"meshes": {"electrons": [20, 20, 20], "phonons": [5, 5, 5], "scattering": [20, 20, 20]}, "compared_with": {"electrons": [28, 28, 28], "phonons": [7, 7, 7], "scattering": [28, 28, 28]}, "largest_change_of_the_resistivity_along_an_axis_percent": 0.0}, "run_times": ["r²SCAN relaxation of the crystal, with a search for lower electronic states, in the DFT code (2 atoms): 16 s on 16 vCPUs (AMD EPYC).", "PBEsol relaxation of the crystal, with a search for lower electronic states, in the DFT code (2 atoms): 10 s on 32 vCPUs (AMD EPYC).", "RPBE relaxation of the crystal, with a search for lower electronic states, in the DFT code (2 atoms): 9 s on 32 vCPUs (AMD EPYC).", "r²SCAN phonons and phonon-limited resistivity, in the DFT code, 3 runs (2 atoms): 122 to 509 s each on 32 vCPUs (AMD EPYC).", "PBEsol phonons and phonon-limited resistivity, in the DFT code, 2 runs (2 atoms): 73 to 83 s each on 32 vCPUs (AMD EPYC).", "RPBE phonons and phonon-limited resistivity, in the DFT code, 2 runs (2 atoms): 74 to 84 s each on 32 vCPUs (AMD EPYC).", "r²SCAN with spin–orbit coupling phonons and phonon-limited resistivity, in the DFT code, 2 runs (2 atoms): 464 to 581 s each on 32 vCPUs (AMD EPYC)."]}